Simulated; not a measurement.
{"formula": "YCo2B2", "space_group": "I4/mmm", "property": "relaxed structure and formation energy", "method": {"name": "r²SCAN", "program": "dft", "known_error": "On alloys and other crystals with few anions or none in our tests, it missed measured formation enthalpies by 0.05 eV per atom and volumes by 1.5% on average."}, "notes": ["A learned potential took the relaxation's first steps, and DFT finished it. No distortion of lower symmetry was looked for, except any that an order of spins or orbitals brings, so the crystal may be unstable against one.", "The hull is built from a list of measured and predicted phases of these elements, in the same method. Most of those were relaxed by a learned potential and then loosely by DFT, which in a few left the potential's cell as it was.", "In our tests the cohesive energies of 22 transition metals missed by 0.4 eV per atom on average, and a compound carries its elements' errors in proportion.", "The states at the Fermi level are averaged over about 0.1 eV.", "r²SCAN puts the magnetic metals Cr, Fe and Co too low in energy beside many of their compounds, so one that has been made can seem unstable, most of all where that element is among its competing phases. In our tests, the formation energies of CoSb, Co₂P, Zr₂Co, HfCo₂, FeGe, FeSi and Cr₃Si lay about 0.1 to 0.2 eV per atom above measured ones, but those of Pt's alloys with Cr or Fe (CrPt₃, FePt, FePt₃ and Fe₃Pt) lay about as far below."], "structure": {"cell": {"a": 3.532, "c": 9.419}, "sites": [["Y", "2a", 0, 0, 0], ["Co", "4d", 0, 0.5, 0.25], ["B", "4e", 0, 0, 0.3451]], "relaxed_in": "r²SCAN", "before_relaxation": {"source": "a calculated one from the Materials Project", "space_group": "I4/mmm", "cell": {"a": 3.534, "c": 9.412}, "sites": [["Y", "2a", 0, 0, 0], ["Co", "4d", 0, 0.5, 0.25], ["B", "4e", 0, 0, 0.3453]]}}, "values": {"formation_energy_eV_per_atom": -0.526, "energy_above_hull_meV_per_atom": 0, "cohesive_energy_eV_per_atom": 5.72, "band_gap_eV": 0.0, "states_at_fermi_level_per_eV_per_atom": 0.3, "unenhanced_sommerfeld_coefficient_mJ_per_K2_per_mol_of_atoms": 0.7, "density_g_per_cm3": 6.45, "volume_Å3_per_atom": 11.75, "magnetic_order": "none", "dimensions_of_bonding": 3, "is_polar": false, "nearest_neighbours_Å": {"Co–B": 1.98, "Y–B": 2.89}, "neighbours": {"Y": "8 B at 2.89 Å, 8 Co at 2.94 Å and 4 Y at 3.53 Å [YB₈ cube; 2 more B at 3.25 Å]", "Co": "4 B at 1.98 Å, 4 Co at 2.50 Å and 4 Y at 2.94 Å [CoB₄ tetrahedron, angles 102 to 126°]", "B": "4 Co at 1.98 Å and 4 Y at 2.89 Å"}, "lowest_mixture_of_other_formulas": [{"formula": "Y2Co5B4", "space_group": "Fmmm", "share_of_atoms": 0.846, "formation_energy_eV_per_atom": -0.454, "structure_is_from": "Alexandria"}, {"formula": "Y2B5", "space_group": "P2_1/c", "share_of_atoms": 0.108, "formation_energy_eV_per_atom": -0.668, "structure_is_by_analogy": true}, {"formula": "YCoB", "space_group": "P4/nmm", "share_of_atoms": 0.046, "formation_energy_eV_per_atom": -0.463, "structure_is_from": "Alexandria"}], "energy_above_that_mixture_meV_per_atom": -48}, "measured": ["Measured at an unlisted temperature: a = 3.563 Å and c = 9.330 Å (Ballou et al., Journal of Magnetism and Magnetic Materials, 1993; COD 1511008). The relaxed volume is 0.8% smaller. Only the cell is compared, since that entry's coordinates are uncertain.", "Measured: volume 11.84 Å³/atom (diffraction)."], "notes_on_the_results": {"notes": ["The formation energy is relative to hcp Y (ferromagnetic in r²SCAN, unlike the real metal; the moments lower it by about 40 meV per atom), ferromagnetic fcc Co (lower in r²SCAN than its usual form) and α-rhombohedral B.", "Learned potentials relaxed some other structures of this formula and put them higher, and DFT didn't calculate them, so one may still be lower. The nearest are in space groups Fddd, P-1 and C2/c, and are estimated to lie about 30, 40 and 70 meV per atom higher.", "The relaxed crystal is itself among the listed phases, one from the Materials Project, and the Materials Project or the COD lists a sample in its space group.", "No lower state came from starting with parallel or opposed spins."]}, "run_times": {"relaxation_and_ground_state": ["The learned potential PET-OMat, first guess at the structure, which DFT may not use (5 atoms): 8 s on 4 vCPUs (AMD EPYC).", "r²SCAN single point, 10 runs: from 3 s (5 atoms, 576 k-points, light settings) to 33 s (10 atoms, 288 k-points, spin-polarised, light settings) on 4 vCPUs, summing to 2.2 min.", "r²SCAN relaxation (5 atoms, 800 k-points, 6 steps): 25 s on 4 vCPUs (AMD EPYC).", "r²SCAN single point with band energies (5 atoms, 864 k-points, bands at 348 k-points): 15 s on 4 vCPUs (AMD EPYC).", "Together these used 12 vCPU-minutes."]}}